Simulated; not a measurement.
{"formula": "MgH2", "space_group": "P4_2/mnm", "property": "relaxed structure and ground state", "method": {"name": "r²SCAN+D4", "program": "dft", "in_general": "The crystal is relaxed with density functional theory in a plane-wave PAW code, using r²SCAN+D4, with spin. That is r²SCAN, a meta-GGA functional, with the D4 correction for dispersion forces. DFT starts from a learned potential's guess (PET-MAD or PET-OMat) where that lies near the starting structure, and from the starting structure too where the guess goes far. A few collinear magnetic orders are tried wherever a moment survives, and the relaxation keeps the starting symmetry unless such an order lowers it. All this is at 0 K, for perfectly ordered crystals, without zero-point energy, spin–orbit coupling or a Hubbard U. D4 adds an attraction between pairs of atoms, whose strength goes by their elements, their numbers of neighbours and their estimated charges, and a term for triples. For many elements the pairs' strength can change abruptly with the number of neighbours, which put steps of up to 40 meV per atom in the energies of their measured crystals as we scaled the cells. Such steps turned up with Be, Na, Mg, K, Ca, Cr, Mn, Fe, Co, Ni, Rb, Sr, Tc, Ru, Pd, In, Sn, Cs, Ba, Eu, Re, Os, Tl and Pb, though seldom with some of them. Smaller ones, of up to about 7 meV per atom, also turned up with some of the other elements, most often Mo and W."}, "notes": ["The dispersion term of r²SCAN+D4 can change abruptly with an atom's number of neighbours. As we scaled measured crystals' cells, this put steps of up to 29 meV per atom in the energies of some with Mg. We didn't check this crystal or its elements' references for such a step. One could make its cell and energy wrong."], "structure": {"cell": {"a": 4.464, "c": 2.99}, "sites": [["Mg", "2a", 0, 0, 0], ["H", "4f", 0.3046, 0.3046, 0]], "relaxed_in": "r²SCAN+D4", "starting_structure": "a measured one from the Crystallography Open Database", "before_relaxation": {"space_group": "P4_2/mnm", "cell": {"a": 4.517, "c": 3.021}, "sites": [["Mg", "2a", 0, 0, 0], ["H", "4f", 0.306, 0.306, 0]]}}, "values": {"volume_Å3_per_atom": 9.93, "density_g_per_cm3": 1.47, "formation_energy_eV_per_atom": -0.297, "band_gap_eV": 4.39, "least_direct_gap_eV": 5.29, "magnetic_order": "none"}, "measured": ["Measured at an unlisted temperature: a = 4.517 Å and c = 3.021 Å (Ellinger et al., Journal of the American Chemical Society 77, 2647, 1955; COD 4124639). The relaxed volume is 3.3% smaller. In the measured cell, the relaxed fractional coordinates put every atom within 0.01 Å of its measured place."], "notes_on_the_results": {"notes": ["Relaxed MgH₂: space group P4_2/mnm, 6 atoms in the primitive cell, 9.93 Å³ per atom, 1.47 g/cm³", "Neighbours: Mg has 6 H (2 at 1.92 and 4 at 1.94 Å) [MgH₆ octahedron, angles 79 to 101°]. H has 3 Mg (1 at 1.92 and 2 at 1.94 Å). The shortest Mg–Mg distance is 2.99 Å.", "Formation energy: −0.297 eV per atom, from hcp Mg (space group P6_3/mmc) and H₂ molecules.", "Magnetism: no moments survive from a start with parallel spins.", "Band gap (r²SCAN+D4): 4.39 eV, indirect, from a point near k = (0.14, 0.14, 0) to a point near k = (0.4, 0.4, 0.5). The least direct gap is 5.29 eV, at a point near k = (0.36, 0.36, 0.5). Here k is in the reciprocal axes of the conventional cell."]}, "run_times": {"this_calculation": ["r²SCAN+D4 single point, 2 runs (6 atoms): 2 s (648 k-points) and 4 s (144 k-points, spin-polarised) on 4 vCPUs (AMD EPYC).", "r²SCAN+D4 relaxation (6 atoms, 144 k-points, 4 steps): 9 s on 4 vCPUs (Intel Xeon).", "r²SCAN+D4 single point with band energies, 3 runs (6 atoms, 144 k-points): from 1 s (bands at 21 k-points) to 4 s (bands at 120 k-points) on 4 vCPUs, summing to 6 s.", "Together these used 84 vCPU-seconds."]}}